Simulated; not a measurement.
{"formula": "Ni2PdP", "space_group": "Cmcm", "property": "orbital make-up of the electronic states", "method": {"name": "r²SCAN, with Löwdin's projections of the states", "program": "our DFT code", "known_error": "In our tests on 61 crystals, our DFT code and VASP agreed within 0.05 eV on a centre and 1 point on a share nine times in ten, but another choice of orbitals often changes a share by 10 to 60% of itself, and typically moves a centre by 0.1 eV, or by 0.3 for an early metal's d and 0.7 for a metal's p."}, "notes": ["Our DFT code projects the states on free atoms' orbitals, made orthogonal by Löwdin's method, and our own script averages over energy, so counts and shares are approximate.", "A shell's centre is the mean energy of the middle 80% of its filled states, over all its element's atoms, and its marks are the means around their 10% and 90% points. Its count includes its share of the bonds, so a formally empty shell has one too.", "Energies are from the Fermi level, and states are counted down to −12 eV, or −17 for P 3p. A shell may have gaps between its marks, so its centre is a mean and needn't be a level. Weight in a distant band can pull a mark far out, and the centre too.", "Densities of states are of both spins, and are converged to about 5%, except beside narrow peaks and in dips. Those at the Fermi level are averaged over about 0.1 eV, so beside a steep edge they take in its tail.", "The rest of the states lies in shells that aren't named, such as most elements' outer s, or in no orbital, as between the atoms. Most metals' empty p shells aren't projected on, so their neighbours' counts and shares take in part of that weight."], "values": {"filled_shells": {"Ni 3d": {"electrons_per_atom": 8.9, "centre_eV": -2.13, "lower_mark_eV": -4.4, "upper_mark_eV": -0.8}, "Pd 4d": {"electrons_per_atom": 9.2, "centre_eV": -3.42, "lower_mark_eV": -5.7, "upper_mark_eV": -1.4}, "P 3p": {"electrons_per_atom": 3.7, "centre_eV": -5.95, "lower_mark_eV": -7.8, "upper_mark_eV": -2.2}}, "states_at_the_fermi_level_per_eV_per_atom": 0.41, "mean_states_per_eV_per_atom_in_ranges_from_the_fermi_level": {"−1.5 to 0 eV": 1.2, "−0.3 to 0 eV": 0.47, "0 to 0.3 eV": 0.37, "0 to 1.5 eV": 0.37}, "shares_at_the_fermi_level_percent": {"Ni 3d": 56, "P 3p": 16, "Pd 4d": 13, "the rest": 16}, "states_at_the_fermi_level_per_eV_per_atom_of_its_element": {"Ni 3d": 0.46, "Pd 4d": 0.21, "P 3p": 0.26}}, "structure": {"cell": {"a": 3.465, "b": 8.431, "c": 6.479}, "sites": [["Ni", "8f", 0, 0.1479, 0.0542], ["Pd", "4c", 0, 0.4466, 0.25], ["P", "4c", 0, 0.7299, 0.25]], "relaxed_in": "r²SCAN", "starting_structure": "a calculated one from the Materials Project"}, "ground_state": {"method": "r²SCAN", "program": "our DFT code", "energy_above_hull_meV_per_atom": 0, "magnetic_order": "none"}, "notes_on_the_results": {"notes": ["Within 1.5 eV of the Fermi level the density of states, per eV and atom and averaged over about 0.1 eV, is highest (2.03) at −1.05 eV. Within 1.5 eV of the Fermi level it is lowest (0.33) at +0.90 eV."]}, "run_times": {"this_property": ["Our DFT code, r²SCAN single point with density of states (8 atoms, 726 k-points, 4,000-point k-mesh for the density of states): 28 s on 16 vCPUs (AMD EPYC)."]}}